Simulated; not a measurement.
{"formula": "Sr3Ce(CO3)3(PO4)", "space_group": "R3m", "property": "effective masses", "method": {"name": "r²SCAN+U without spin–orbit coupling or phonons, as the bare bands' conductivity masses, averaged over each edge's carriers at 300 K", "program": "The DFT code and BoltzTraP2 26.3.1"}, "notes": ["A carrier's mass is the harmonic mean over directions.", "The distance to the next band is the least at one k-point, among the states within 0.1 eV of the edge.", "A density-of-states mass is that of one band with both spins which would hold as many carriers.", "The moments are held in their order, which a real crystal may have lost at 300 K. Another order, even of nearly the same energy, can halve or double a heavy mass.", "Values are capped at 50 mₑ. A heavier mass is only rough, and the interpolation's noise can make it far too light.", "These masses can depend strongly on the U, and with the same U two codes differed by a quarter in one of our tests. Real carriers in such a crystal may hop as small polarons, which are left out.", "Coordinates of k are in the reciprocal axes of the conventional cell.", "The remaining notes are on the crystal's structure and ground state.", "In our tests on UO₂, CeO₂ and CeF₃, the gap in r²SCAN+U was about 1 to 3 eV too narrow (against the measured gaps in Chen and Kaltsoyannis, J. Phys. Chem. C 126, 11426, 2022; Lukens et al., Chemical Science, 2023; and Itoh et al., Journal of Luminescence, 2009).", "r²SCAN+U can choose the wrong magnetic order, or give one to a crystal that really has none."], "caution": "Some of these results are doubtful; see the notes after them.", "structure": {"cell": {"a": 10.078, "c": 9.242}, "sites": [["Sr", "9b", 0.1493, 0.8507, 0], ["Ce", "3a", 0, 0, 0.6248], ["C", "9b", 0.167, 0.833, 0.5248], ["P", "3a", 0, 0, 0.201], ["O", "3a", 0, 0, 0.366], ["O", "9b", 0.2389, 0.7611, 0.4969], ["O", "9b", 0.2506, 0.7494, 0.8092], ["O", "18c", 0.0208, 0.2617, 0.5438]], "relaxed_in": "r²SCAN+U (U = 1 eV on Ce)", "starting_structure": "a calculated one from the Materials Project"}, "values": {"electron_mass_mₑ": "over 50", "electron_masses_by_direction_mₑ": {"in the ab plane": "over 50", "along c": "over 50"}, "electron_density_of_states_mass_mₑ": 24, "effective_density_of_conduction_states_at_300_K_per_cm3": 2.9e+21, "conduction_bottom_at": "zone-boundary point k = (0, 1, 0.5)", "distance_to_the_next_conduction_band_of_its_spin_eV": 0.03, "distance_to_the_conduction_bottom_of_the_other_spin_eV": 0.89, "hole_mass_mₑ": "over 50", "hole_masses_by_direction_mₑ": {"in the ab plane": "over 50", "along c": "over 50"}, "hole_density_of_states_mass_mₑ": 26, "effective_density_of_valence_states_at_300_K_per_cm3": 3.4e+21, "valence_top_at": "zone-boundary point k = (0.5, 0.5, 0)", "distance_to_the_next_valence_band_of_its_spin_eV": 2.04, "distance_to_the_valence_top_of_the_other_spin_eV": 2.05}, "ground_state": {"method": "r²SCAN+U", "program": "dft", "energy_above_hull_meV_per_atom": 5, "magnetic_order": "ferromagnetic", "kind_of_order_is_decided_in_this_method": false}, "notes_on_the_results": {"notes": ["Electrons, whose edge lies at the zone-boundary point k = (0, 1, 0.5): 110 mₑ in the ab plane and 170 along c, with a harmonic mean of 120. Their density-of-states mass, that of one band with both spins which would hold as many carriers as all their valleys do, is 23.5 mₑ. At the edge's own wavevector, the next band of its spin lies 0.03 eV higher. Among the states within 0.1 eV of the edge, that vertical distance is no smaller. The other spin's edge lies about 0.89 eV higher.", "The valence band comes within 0.02 eV of its top at the zone-boundary point k = (0, 1, 0.5) too.", "Holes, whose edge lies at the zone-boundary point k = (0.5, 0.5, 0): 11000 mₑ in the ab plane and 6600 along c, with a harmonic mean of 9000. Their band comes within 0.02 eV of that edge at the zone-boundary point k = (0, 1, 0.5), where the gap counts as direct. Their density-of-states mass, that of one band with both spins which would hold as many carriers as all their valleys do, is 26.3 mₑ. At the edge's own wavevector, the next band of its spin lies 2.36 eV lower. Among the states within 0.1 eV of the edge, that vertical distance falls to about 2.04 eV. The other spin's edge lies about 2.05 eV lower.", "The gap of these bands, 2.03 eV, is well under HSE06's, 4.75, so their edges may be other states than the real ones, or have other shapes.", "The conduction band may be cerium's 4f, which r²SCAN misplaces.", "The remaining notes are on the crystal's structure and ground state.", "The magnetic order is undecided, since the lowest states are too close to rank with confidence."], "on_the_method": {"known_error": "We have no test on magnets or on bands as narrow as its electrons' and holes', whose masses depend strongly on the functional and the U, and whose real carriers often hop as small polarons."}}, "run_times": {"this_property": ["r²SCAN+U single point with band energies, 5 runs (21 atoms, 160 k-points, spin-polarised): from 42 s (bands at 29 k-points) to 3.8 min (bands at 320 k-points) on 16 vCPUs (Intel Xeon), summing to 10 min.", "BoltzTraP2, band interpolation and Boltzmann transport (21 atoms, 4 bands, 29 irreducible k-points): 3 s on 4 vCPUs (AMD EPYC).", "Together these used 2.7 vCPU-hours."]}}